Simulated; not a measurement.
{"material": "amorphous Zr₅₁Y₄₉", "nominal_atomic_percent": {"Y": 49.0, "Zr": 51.0}, "how_its_cells_were_made": "The learned potential PET-MAD-S 1.6 cooled 6 melts of about 100 atoms (starting temperature 1800 to 2000 K) at 14 to 16 K/ps, with its pressure corrected to DFT's, to 45% of their starting temperature, and then to 300 K in a few ps. VASP, in r²SCAN at one k-point, without spin, then relaxed each glass's atoms and volume at 0 K. So fast a quench leaves more disorder than a real glass has, and the composition may really crystallise or unmix.", "cell": "Number 6 of 6. One cell's values scatter about the glass's.", "atoms_in_the_cell": {"Y": 50, "Zr": 52}, "structure": {"method": "A learned potential's quench, relaxed in r²SCAN by VASP.", "cubic_cell_side_angstrom": 14.177, "positions_angstrom": {"Y": [[5.7, 8.89, 3.63], [2.39, 6.26, 0.83], [8.46, 11.12, 4.41], [10.4, 5.5, 13.71], [0.87, 12.47, 6.16], [6.74, 14.09, 5.52], [3.62, 13.31, 7.75], [1.49, 11.55, 9.71], [1.34, 3.45, 12.69], [8.2, 9.84, 7.71], [3.77, 6.11, 11.88], [9.09, 7.91, 1.86], [10.24, 10.77, 13.37], [7.88, 6.25, 4.34], [3.57, 0.29, 4.57], [5.3, 10.78, 9.48], [1.19, 8.93, 12.54], [11.65, 10.79, 7.43], [2.43, 7.4, 4.35], [4.99, 9.26, 12.54], [13.83, 9.76, 4.96], [0.44, 1.02, 3.91], [11.77, 13.98, 1.54], [6.81, 1.73, 13.44], [10.6, 8.29, 5.32], [8.39, 5.99, 7.61], [11.95, 1.26, 6.73], [13.79, 11.71, 14.02], [7.13, 10.44, 0.82], [5.8, 1.69, 2.48], [12.57, 10.58, 10.75], [7.21, 12.03, 11.99], [2.88, 12.09, 12.62], [4.73, 5.02, 3.18], [6.53, 7.36, 10.12], [12.62, 6.73, 2.99], [13.05, 3.54, 0.9], [0.52, 8.95, 1.83], [3.03, 8.48, 9.6], [6.16, 3.68, 6.13], [11.0, 4.82, 5.87], [7.22, 3.69, 9.76], [8.59, 2.87, 3.94], [8.78, 1.85, 7.39], [11.29, 10.71, 2.5], [3.56, 10.04, 1.26], [0.76, 4.42, 3.46], [2.96, 3.55, 5.98], [8.31, 13.61, 1.51], [5.11, 7.4, 6.76]], "Zr": [[8.28, 7.82, 12.95], [7.94, 0.6, 10.6], [1.88, 6.4, 7.59], [9.74, 12.21, 9.9], [4.87, 14.02, 10.8], [10.64, 3.75, 9.24], [5.73, 6.98, 0.59], [9.21, 9.32, 10.74], [7.61, 4.6, 1.34], [5.2, 13.17, 0.49], [2.45, 9.58, 6.76], [1.7, 3.89, 9.25], [13.43, 2.27, 9.57], [1.05, 1.28, 7.39], [0.05, 12.07, 2.93], [6.97, 5.03, 12.58], [5.58, 12.09, 3.16], [13.45, 13.65, 11.52], [4.75, 1.87, 8.52], [12.19, 12.86, 4.8], [11.87, 7.58, 11.53], [4.42, 4.86, 8.78], [14.1, 8.71, 8.42], [6.81, 13.22, 8.44], [9.76, 0.11, 4.41], [5.36, 11.03, 6.18], [4.74, 4.17, 0.16], [11.93, 8.56, 0.32], [13.64, 6.84, 6.0], [2.94, 10.98, 4.24], [2.74, 2.33, 1.59], [12.34, 1.8, 12.68], [12.96, 5.53, 8.63], [11.77, 2.49, 3.64], [13.25, 13.37, 8.71], [13.6, 6.46, 13.81], [4.42, 2.97, 11.31], [12.6, 4.58, 11.52], [10.98, 7.92, 8.57], [10.34, 4.82, 2.55], [2.46, 13.28, 1.72], [10.92, 0.81, 9.97], [0.53, 0.76, 0.27], [0.63, 6.5, 10.71], [9.92, 2.38, 0.96], [2.07, 0.92, 10.36], [14.0, 3.79, 6.61], [9.55, 2.8, 12.04], [3.42, 0.9, 13.26], [9.45, 6.15, 10.64], [9.5, 12.96, 6.96], [10.14, 13.87, 12.58]]}}, "density": {"method": "The volume that VASP's r²SCAN gave after the learned potential's quench.", "known_error": "Against 31 measured amorphous metals it was 3% high on average, and its root-mean-square error in a change was 9%.", "g_per_cm3": 5.36}, "resistivity": {"method": "Calculated by the Kubo–Greenwood formula, in r²SCAN without spin, by our plane-wave PAW DFT code, at 500 eV on a shifted 3×3×3 mesh. The formula's delta function is broadened to a half-width of 0.1 eV at 1/e of its height. The conductivity is averaged over the axes. The structure is VASP's relaxed one, with no thermal motion, so the temperature enters only by the Fermi function. Spin–orbit coupling, localisation beyond the cell, and a real sample's impurities, voids and surfaces are left out.", "known_error": "It narrowly missed our bar on 93 measured amorphous metals with under 40% of Mn, Fe and Co. It was about 10% low on average, and the root-mean-square error of the logarithm was 26% (32% among films), against 53% for one constant. By a split made afterwards, the 71 that are based on transition metals give 21% against 28%, with 83% of clearly different pairs in the right order, where our bar is 85%. All ten that measure over 300 µΩ cm came out at 0.4 to 0.7 of that. Only one of the 93 held nitrogen, and none was a boride or phosphide of an early transition metal.", "cautions": ["Some of these results are doubtful; see the notes after them."], "at_300_k_microohm_cm": 212.0, "at_other_broadenings_microohm_cm": {"0.05 eV": 220.0, "0.2 eV": 200.0, "0.4 eV": 184.0}, "notes_on_the_results": {"cautions": ["In this cell, the program found no broadening at which the conductivity is level at 300 K.", "The ten checked alloys that were calculated at over 200 µΩ cm came out at 0.5 to 1.4 of their measured values, and mostly too low."]}}, "density_of_states": {"method": "Our sums over the same levels, in r²SCAN without spin, by our plane-wave PAW DFT code, each broadened by exp(−x²/s²) with s = 0.15 eV, and counting both spins.", "known_error": "It wasn't checked against measurements. A measured Sommerfeld coefficient is larger than the bare one, by the electrons' coupling to vibrations and spins.", "at_the_fermi_level_per_ev_and_atom": 1.2}, "run_times": ["r²SCAN ground state and Kubo–Greenwood sums in our DFT code (102 atoms): 543 s on 16 vCPUs (AMD EPYC)."]}